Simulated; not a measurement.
{"formula": "MoSBr3", "space_group": "C2/c", "property": "magnetic ground state among collinear orders", "method": {"name": "r²SCAN+U+rVV10 (U = 2.7 eV on Mo)", "program": "dft", "known_error": "On oxides and halides with a U in our tests, it told rightly whether a magnet has a net moment or is an antiferromagnet in 158 of 184, missed measured ordered moments by 0.3 μB on average, and gave an order to 10 of 11 that really have none. Its competing phases and elements may have used any of our builds. Put on one zero, their energies agreed within 0.13 meV per atom in nine of ten, but about one magnetic run in fifty ended in another state."}, "notes": ["The moments are spins alone, and a site's is that within a sphere whose radius is about 0.4 of its atom's shortest bond. That holds only a third to three quarters of a 4d or 5d ion's spin."], "caution": "Some of these results are doubtful; see the notes after them.", "structure": {"cell": {"a": 6.571, "b": 12.884, "c": 12.995, "beta": 99.76}, "sites": [["Mo", "8f", 0.0706, 0.0499, 0.1479], ["S", "8f", 0.1477, 0.1802, 0.287], ["Br", "8f", 0.146, 0.1096, 0.5335], ["Br", "8f", 0.1262, 0.3608, 0.9115], ["Br", "8f", 0.2519, 0.0607, 0.8057]], "relaxed_in": "r²SCAN+U+rVV10 (U = 2.7 eV on Mo)", "starting_structure": "a calculated one from the Alexandria database"}, "values": {"magnetic_order": "antiferromagnetic", "kind_of_order_is_decided_in_this_method": true, "net_moment_μB_per_formula_unit": 0.0, "site_moments_μB": {"Mo": [1.49, -1.49]}, "list_of_orders_from_another_structure_or_filling": [{"order": "the ground state's order (spins opposed in all of the Mo–Mo pairs at 2.96 Å, none at 4.01 Å, all at 5.82 Å and all at 7.07 Å)", "energy_meV_per_magnetic_atom": -360}, {"order": "spins opposed in all of the Mo–Mo pairs at 2.96 Å, none at 4.01 Å, all at 5.82 Å and none at 7.07 Å", "energy_meV_per_magnetic_atom": -359}, {"order": "spins opposed in all of the Mo–Mo pairs at 2.96 Å, none at 4.01 Å, none at 5.82 Å and half at 7.07 Å", "energy_meV_per_magnetic_atom": -359}, {"order": "spins opposed in all of the Mo–Mo pairs at 2.96 Å, all at 4.01 Å, all at 5.82 Å and all at 7.07 Å", "energy_meV_per_magnetic_atom": -358}, {"order": "parallel spins (0.9 μB on Mo)", "energy_meV_per_magnetic_atom": 0}]}, "ground_state": {"method": "r²SCAN+U+rVV10", "program": "dft", "energy_above_hull_meV_per_atom": 144}, "notes_on_the_results": {"notes": ["By their coarse meshes of k-points, the list's energies can be several meV off.", "The runs in the list of orders had another structure, spin state or filling of the orbitals than the ground state, so their energies don't measure the coupling of its spins.", "Spins are opposed in all of the Mo–Mo pairs at 2.96 Å and in none at 4.01 Å. The spins form (1 0 −1) layers 1.0 to 2.1 Å apart, two up and two down.", "This is the lowest state found from 30 collinear starts. The list's distances and energies, per Mo, are from rougher runs with fewer k-points, on one structure close to the final one. With the two compared states relaxed and with the full k-points, this state lies 155 meV per Mo below parallel spins. The list leaves out further states, from −356 up.", "Parallel spins gain 75 meV per Mo when they are relaxed from the opposed order's symmetrised structure and larger moments. That shifts atoms by up to 0.17 Å, and the gain includes any tilts or other moves that come with it. The comparison of the orders is with that state.", "The electrons with a U may settle in several states, and this is the lowest that a search found in this cell.", "A U works against bonds between atoms of Mo or W, and favours moments in their place. In our tests the U stretched the Mo–Mo pairs of four halides 0.6 to 0.7 Å beyond their measured lengths, which r²SCAN alone missed by 0.2 to 0.3. It stretched two other crystals' by 0.2, and left several as they were. In this crystal, atoms of Mo or W have moments, and their polyhedra share edges or faces. Not all such neighbours really bond. But if these do, their moments, their couplings and the gap may be false, and a form with shorter bonds may be more stable.", "The gap in r²SCAN+U+rVV10 may be too narrow, but a U on Mo or W can also open a gap in a crystal that is really a metal."]}}